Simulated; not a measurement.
{"formula": "CdGaAlS4", "space_group": "I-4", "property": "effective masses", "method": {"name": "r²SCAN without spin–orbit coupling or phonons, as the bare bands' conductivity masses, averaged over each edge's carriers at 300 K", "program": "The DFT code and BoltzTraP2 26.3.1", "known_error": "In our tests against HSE06 with spin–orbit coupling, r²SCAN's mean masses were 8% off for the electrons of 12 semiconductors and 13% off for the holes of nine, which were mostly too light."}, "notes": ["A carrier's mass is the harmonic mean over directions.", "The distance to the next band is the least at one k-point, among the states within 0.1 eV of the edge.", "The remaining notes are on the crystal's structure and ground state.", "The gap in r²SCAN is typically 20 to 30% too narrow, by our tests."], "structure": {"cell": {"a": 5.598, "c": 10.201}, "sites": [["Cd", "2a", 0, 0, 0], ["Ga", "2c", 0, 0.5, 0.25], ["Al", "2b", 0, 0, 0.5], ["S", "8g", 0.2235, 0.2333, 0.3667]], "relaxed_in": "r²SCAN", "starting_structure": "a calculated one from the Open Quantum Materials Database"}, "values": {"electron_mass_mₑ": 0.28, "electron_masses_by_direction_mₑ": {"in the ab plane": 0.26, "along c": 0.32}, "electron_density_of_states_mass_mₑ": 0.27, "effective_density_of_conduction_states_at_300_K_per_cm3": 3.5e+18, "conduction_bottom_at": "Γ", "distance_to_the_next_conduction_band_eV": 0.69, "hole_mass_mₑ": 1.6, "hole_masses_by_direction_mₑ": {"in the ab plane": 1.7, "along c": 1.5}, "hole_density_of_states_mass_mₑ": 3.0, "effective_density_of_valence_states_at_300_K_per_cm3": 1.3e+20, "valence_top_at": "Γ", "distance_to_the_next_valence_band_eV": 0.03}, "ground_state": {"method": "r²SCAN", "program": "dft", "energy_above_hull_meV_per_atom": 2, "magnetic_order": "none"}, "run_times": {"this_property": ["r²SCAN single point with band energies, 2 runs (7 atoms, 4×4×4 k-mesh): 10 s (bands at 67 k-points) and 15 s (bands at 62 k-points) on 4 vCPUs (Intel Xeon).", "r²SCAN single point with band energies, 4 runs (7 atoms, 4×4×4 k-mesh): from 9 s (bands at 268 k-points) to 10 s (bands at 320 k-points) on 16 vCPUs (Intel Xeon), summing to 39 s.", "BoltzTraP2, band interpolation and Boltzmann transport (7 atoms, 4 bands, 652 irreducible k-points): 31 s on 4 vCPUs (Intel Xeon).", "Together these used 14 vCPU-minutes."]}}